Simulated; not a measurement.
{"formula": "Ba19In9N9", "space_group": "C2/m", "property": "electric field gradients and quadrupole couplings", "method": {"name": "r²SCAN+rVV10", "program": "dft", "known_error": "In our tests on 74 crystals, 83 quadrupole couplings of various elements lay typically 10% from the measured ones, and within 25% four times in five, though small ones can be far off."}, "notes": ["The gradients are for atoms at rest. Vzz is the tensor's principal value of largest size. A coupling is the size of eQVzz/h, for the isotope's tabulated quadrupole moment Q (Stone, IAEA, INDC(NDS)-0833, 2021). A site's number counts its element's sites in the structure's order.", "Spin–orbit coupling is left out, which can move the gradients at and beside In. In our tests it moved some heavy elements' by next to nothing, and Bi's in Bi₂Se₃ by over half."], "caution": "Some of these results are doubtful; see the notes after them.", "structure": {"cell": {"a": 57.218, "b": 7.945, "c": 10.031, "beta": 97.13}, "sites": [["Ba", "4g", 0, 0.2301, 0], ["Ba", "4i", 0.0245, 0, 0.3697], ["Ba", "4i", 0.0595, 0, 0.8624], ["Ba", "4i", 0.1151, 0, 0.3198], ["Ba", "4i", 0.1419, 0, 0.6861], ["Ba", "4i", 0.1724, 0, 0.198], ["Ba", "4i", 0.212, 0, 0.6329], ["Ba", "4i", 0.2484, 0, -0.0002], ["Ba", "4i", 0.2865, 0, 0.3559], ["Ba", "8j", 0.0641, 0.2264, 0.1814], ["Ba", "8j", 0.082, 0.2417, 0.5723], ["Ba", "8j", 0.1184, 0.2251, 0.9542], ["Ba", "8j", 0.1909, 0.2386, 0.938], ["Ba", "8j", 0.232, 0.246, 0.32], ["In", "4i", 0.3332, 0, 0.7881], ["In", "4i", 0.3617, 0, 0.3568], ["In", "4i", 0.3815, 0, 0.6734], ["In", "4i", 0.4448, 0, 0.1418], ["In", "4i", 0.4766, 0, 0.6056], ["In", "8j", 0.0227, 0.3112, 0.66], ["In", "8j", 0.1627, 0.3008, 0.4559], ["N", "4i", 0.0294, 0, 0.104], ["N", "4i", 0.0724, 0, 0.3897], ["N", "4i", 0.0932, 0, 0.0813], ["N", "4i", 0.0983, 0, 0.7339], ["N", "4i", 0.1538, 0, 0.939], ["N", "4i", 0.2104, 0, 0.1083], ["N", "4i", 0.2465, 0, 0.4856], ["N", "8j", 0.2275, 0.245, 0.8045]], "relaxed_in": "r²SCAN+rVV10", "starting_structure": "a measured one from the Crystallography Open Database"}, "values": {"sites": {"Ba1": {"Vzz_1e21_V_per_m2": 5.33, "asymmetry": 0.42, "isotope": "137Ba", "quadrupole_coupling_size_MHz": 30.4, "highest_NQR_line_MHz": 15.7}, "Ba2": {"Vzz_1e21_V_per_m2": 6.82, "asymmetry": 0.97, "isotope": "137Ba", "quadrupole_coupling_size_MHz": 38.9, "highest_NQR_line_MHz": 22.3}, "Ba3": {"Vzz_1e21_V_per_m2": 15.7, "asymmetry": 0.67, "isotope": "137Ba", "quadrupole_coupling_size_MHz": 89.5, "highest_NQR_line_MHz": 48.0}, "Ba4": {"Vzz_1e21_V_per_m2": -9.49, "asymmetry": 0.21, "isotope": "137Ba", "quadrupole_coupling_size_MHz": 54.1, "highest_NQR_line_MHz": 27.3}, "Ba5": {"Vzz_1e21_V_per_m2": -11.4, "asymmetry": 0.19, "isotope": "137Ba", "quadrupole_coupling_size_MHz": 65.1, "highest_NQR_line_MHz": 32.7}, "Ba6": {"Vzz_1e21_V_per_m2": -12.2, "asymmetry": 0.2, "isotope": "137Ba", "quadrupole_coupling_size_MHz": 69.5, "highest_NQR_line_MHz": 35.0}, "Ba7": {"Vzz_1e21_V_per_m2": 9.28, "asymmetry": 0.15, "isotope": "137Ba", "quadrupole_coupling_size_MHz": 52.9, "highest_NQR_line_MHz": 26.6}, "Ba8": {"Vzz_1e21_V_per_m2": 21.1, "asymmetry": 0.53, "isotope": "137Ba", "quadrupole_coupling_size_MHz": 121, "highest_NQR_line_MHz": 63.0}, "Ba9": {"Vzz_1e21_V_per_m2": 5.2, "asymmetry": 0.31, "isotope": "137Ba", "quadrupole_coupling_size_MHz": 29.7, "highest_NQR_line_MHz": 15.1}, "Ba10": {"Vzz_1e21_V_per_m2": -8.39, "asymmetry": 0.38, "isotope": "137Ba", "quadrupole_coupling_size_MHz": 47.9, "highest_NQR_line_MHz": 24.5}, "Ba11": {"Vzz_1e21_V_per_m2": 9.86, "asymmetry": 0.23, "isotope": "137Ba", "quadrupole_coupling_size_MHz": 56.3, "highest_NQR_line_MHz": 28.4}, "Ba12": {"Vzz_1e21_V_per_m2": 4.92, "asymmetry": 0.81, "isotope": "137Ba", "quadrupole_coupling_size_MHz": 28.1, "highest_NQR_line_MHz": 15.5}, "Ba13": {"Vzz_1e21_V_per_m2": -15.8, "asymmetry": 0.7, "isotope": "137Ba", "quadrupole_coupling_size_MHz": 90.2, "highest_NQR_line_MHz": 48.6}, "Ba14": {"Vzz_1e21_V_per_m2": -11.8, "asymmetry": 0.27, "isotope": "137Ba", "quadrupole_coupling_size_MHz": 67.3, "highest_NQR_line_MHz": 34.0}, "In1": {"Vzz_1e21_V_per_m2": -10.5, "asymmetry": 0.49, "Vzz_axis": "at 34° to its shortest bond (to In)", "isotope": "115In", "quadrupole_coupling_size_MHz": 196, "highest_NQR_line_MHz": 32.0}, "In2": {"Vzz_1e21_V_per_m2": -10.7, "asymmetry": 0.05, "Vzz_axis": "at 34° to its shortest bond (to In)", "isotope": "115In", "quadrupole_coupling_size_MHz": 200, "highest_NQR_line_MHz": 33.4}, "In3": {"Vzz_1e21_V_per_m2": -2.76, "asymmetry": 0.1, "Vzz_axis": "along a", "isotope": "115In", "quadrupole_coupling_size_MHz": 51.5, "highest_NQR_line_MHz": 8.58}, "In4": {"Vzz_1e21_V_per_m2": 10.7, "asymmetry": 0.65, "Vzz_axis": "at 85° to its shortest bond (to In)", "isotope": "115In", "quadrupole_coupling_size_MHz": 199, "highest_NQR_line_MHz": 32.0}, "In5": {"Vzz_1e21_V_per_m2": 5.37, "asymmetry": 0.46, "Vzz_axis": "at 80° to its shortest bond (to In)", "isotope": "115In", "quadrupole_coupling_size_MHz": 100, "highest_NQR_line_MHz": 16.4}, "In6": {"Vzz_1e21_V_per_m2": 10.5, "asymmetry": 0.97, "isotope": "115In", "quadrupole_coupling_size_MHz": 196, "highest_NQR_line_MHz": 30.0}, "In7": {"Vzz_1e21_V_per_m2": 8.49, "asymmetry": 0.07, "Vzz_axis": "at 90° to its shortest bond (to In)", "isotope": "115In", "quadrupole_coupling_size_MHz": 158, "highest_NQR_line_MHz": 26.4}, "N1": {"Vzz_1e21_V_per_m2": 1.67, "asymmetry": 0.49, "isotope": "14N", "quadrupole_coupling_size_MHz": 0.826, "highest_NQR_line_MHz": 0.72}, "N2": {"Vzz_1e21_V_per_m2": 0.93, "asymmetry": 0.63, "isotope": "14N", "quadrupole_coupling_size_MHz": 0.461, "highest_NQR_line_MHz": 0.418}, "N3": {"Vzz_1e21_V_per_m2": -1.21, "asymmetry": 0.5, "isotope": "14N", "quadrupole_coupling_size_MHz": 0.6, "highest_NQR_line_MHz": 0.525}, "N4": {"Vzz_1e21_V_per_m2": -1.05, "asymmetry": 0.71, "isotope": "14N", "quadrupole_coupling_size_MHz": 0.518, "highest_NQR_line_MHz": 0.48}, "N5": {"Vzz_1e21_V_per_m2": -1.8, "asymmetry": 0.27, "isotope": "14N", "quadrupole_coupling_size_MHz": 0.887, "highest_NQR_line_MHz": 0.726}, "N6": {"Vzz_1e21_V_per_m2": -2.09, "asymmetry": 0.26, "isotope": "14N", "quadrupole_coupling_size_MHz": 1.03, "highest_NQR_line_MHz": 0.843}, "N7": {"Vzz_1e21_V_per_m2": 0.49, "asymmetry": 0.58, "isotope": "14N", "quadrupole_coupling_size_MHz": 0.242, "highest_NQR_line_MHz": 0.217}, "N8": {"Vzz_1e21_V_per_m2": 0.89, "asymmetry": 0.24, "isotope": "14N", "quadrupole_coupling_size_MHz": 0.438, "highest_NQR_line_MHz": 0.354}}}, "ground_state": {"method": "r²SCAN+rVV10", "program": "dft", "energy_above_hull_meV_per_atom": 8, "magnetic_order": "none"}, "notes_on_the_results": {"notes": ["At In4, a coarser mesh of k-points changes the gradient by 7%.", "By Löwdin's projections, In1's p orbital along the axis of Vzz holds 0.80 electrons, and the two across it 0.67 each on average; In2's p orbital along the axis of Vzz holds 0.81 electrons, and the two across it 0.66 each on average; In4's p orbital along the axis of Vzz holds 0.64 electrons, and the two across it 0.74 each on average. These counts move charge from anions to cations, so they compare only between sites with like neighbours, and to about 0.03 electron. In our tests an imbalance of under 0.2 electron followed the gradient poorly.", "At Ba1, Ba2, Ba3, Ba4, Ba5, Ba6, Ba7, Ba8, Ba9, Ba10, Ba11, Ba12, Ba13, Ba14, N1, N2, N3, N4, N5, N6, N7 and N8, a coarser mesh of k-points may change the gradient by up to a quarter, or by 0.04 × 10²¹ V/m² where it is small.", "Where the asymmetry is near 1, Vzz's sign and axis say little.", "The remaining notes are on the crystal's structure and ground state.", "Learned potentials relaxed some other structures of this formula and put them higher, and DFT didn't calculate them, so one may still be lower."]}, "run_times": {"this_property": ["r²SCAN+rVV10 single point with electric field gradients, 2 runs (74 atoms): 2.5 min (49 k-points) and 4.9 min (40 k-points) on 16 vCPUs.", "r²SCAN+rVV10 single point (74 atoms, 49 k-points): 7.9 min on 16 vCPUs (Intel Xeon).", "Together these used 4.1 vCPU-hours."]}}